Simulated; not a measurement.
{"step": "SiH4* + F* → SiH3* + HF*", "covered_by": "F*, 8 in the cell, or 5.1 a nm²", "face": "IrSi(011)", "about": "Part of a network of reactions for the thermal atomic layer deposition of IrSi on itself. The slab was cut from the crystal at rev-vdW-DF2's lattice (a = 5.556, b = 3.295, c = 6.265 Å), and is 7.4 Å thick, with its lowest 50% of atoms held and Si outermost. In rev-vdW-DF2 it had the lowest surface energy, by only 1 to 3%, of 38 endings of 9 low-index faces that aren't polar, each in its smallest cell, at chemical potentials midway between those of the film's equilibria with its two neighbouring solids. In rev-vdW-DF2's tests of this slab with Cl, CO and an adatom, a finer k-mesh than the energies' moved an energy of adsorption by up to 0.03 eV (1.6%), and more held layers by 0.07 eV (4.1%), where the percentages are of those energies' mean size.", "method": "Plane-wave PAW DFT in our DFT code. rev-vdW-DF2 made the structures and vibrations, from starts that learned potentials proposed, and r²SCAN+rVV10, optB88-vdW and RPBE are single points on those structures. optB88-vdW is close kin to rev-vdW-DF2, so their agreement shows little. RPBE has no dispersion, so it binds large fragments too weakly, to the slab and to each other. A star marks what is adsorbed. Energies are electronic, with no zero-point energy unless they say so. PET-MAD ran with D3 dispersion. The slab is Ir48Si48, with its lowest 48 atoms held, in a cell of 1.57 nm² by 25 Å, with a dipole correction. Its k-mesh is 2×2 shifted for structures and 2×2 shifted for energies, which are extrapolated from a Gaussian smearing of 0.2 eV. Each energy had a search for lower electronic states. rev-vdW-DF2's also tested for a magnet, and the other methods have spin only where it found one. In a bond or a structure the slab's atoms are marked (s) and the layer's (l), and z is from the slab's highest atom under the layer alone. Atoms count as bonded within 1.22 times the sum of their covalent radii plus 0.1 Å, and hollows of different stacking aren't told apart. Wavenumbers are with the slab held still, so by the reduced mass the stretch of a bond to one of its atoms is too low, by up to about half where that atom is much the lighter. The layer is held still too, so the stretch of a heavy atom's bond to one of its light atoms can be several times too low. The layer's copies are spectators, and whatever the equation names is added to them. Every structure has that same count, which stay whole on the slab but are arranged anew, and its energy is taken against the layer alone, as its own search arranged it, which needn't be the lowest way. What is added can squeeze the spectators into the rest of a small cell, which can cost more than on a wide face at this coverage. Only a metal atom that is added, bare or in a complex, may bond to spectators, and not if one of its ligands is their like. Any other bond to one counts as another species, and so as another step. Whether such a layer would form, or last at a process's temperature, isn't tested here. Each reactant and product is at its lowest found, in a cell of its own with the whole layer. But SiH4* was sought by landing the free molecule, so a lower form may lie behind a barrier. A path may pass through such a form, and the values still count from the given one.", "the_layer_alone_in_rev-vdW-DF2": {"copies_by_their_bonds": {"F to 1 Si": 8}}, "search": "The learned potential PET-MAD began 18 scans and 40 guesses with the bonds half made, tried tops in 112 further arrangements of the spectators, and refined the lowest. DFT tried 2 of its lowest paths, and a lower one may exist. Moves between sites, of the spectators too, are taken to be faster than the step.", "known_errors": ["Against 15 barriers of small molecules on Ru, Rh, Ir and NiAl, derived from measurements (three are those of functionals that match molecular beams, one of them RPBE), the mean absolute error was 0.41 eV (46% of the mean size) in rev-vdW-DF2, 0.50 (55%) in r²SCAN+rVV10, 0.35 (39%) in optB88-vdW and 0.16 (18%) in RPBE. On average rev-vdW-DF2 put the 7 from the gas 0.56 eV (77%) too low, the 5 splittings on the surface 0.29 eV (31%) too low and the 3 recombinations 0.28 eV (22%) too high. In rev-vdW-DF2, 29 differences between them of over 0.2 eV (0.87 on average) were 58% off, and 86% had the right sign. So rev-vdW-DF2 missed our pass mark (0.2 eV and 25%, with differences under 50% off and 85% right in sign). RPBE met it. Trends between faces are barely tested. No measured case had a halogen, a precursor or a large ligand, or was on Mo or a silicide.", "That check is of clean faces. Among spectators only two values were checked, water's binding among O on Ru and CO's barrier to burning among O on Rh (with 0.44 of a layer, against the measured 0.5), and the mean absolute error was 0.18 eV (20% of the mean size) in rev-vdW-DF2, 0.33 (37%) in r²SCAN+rVV10, 0.18 (21%) in optB88-vdW and 0.27 (30%) in RPBE. These are too few for a pass.", "A lower arrangement may exist. A fragment that is no step's reactant has seldom had such a start.", "Of 161 random states and tops on covered faces, a search twice as long from another seed found one lower by over 0.1 eV for 29 (18%), by 1.12 eV at most, and only a higher one for 25. It found one for 1 of the 2 that had none.", "In 14 random cases with no spin in the narrower cells, VASP's r²SCAN+rVV10 gave the saddles' heights over their two ends within 0.008 eV of this program's on average (1.0% of their mean size), and 0.04 eV at worst."], "outcome": "The top is a saddle that was converged on DFT's forces, with a negative curvature along its mode. DFT relaxations from its two sides gave the structures before and after it. Those could stop at 0.05 eV/Å, so either may be a shelf and no true minimum. It's the highest point of a path of several stages, not all of which DFT followed.", "top_above_the_products_eV": {"covered": {"rev-vdW-DF2": 2.2, "r²SCAN+rVV10": 2.3, "optB88-vdW": 2.16, "RPBE": 2.39, "range": "0.23 eV, 10% of their mean size (0.14 eV without RPBE)"}}, "rise_of_the_top_from_the_clean_face_eV": {"rev-vdW-DF2": 0.43, "r²SCAN+rVV10": 0.41, "optB88-vdW": 0.42, "RPBE": 0.91, "range": "0.50 eV, 92% of their mean size (0.02 eV without RPBE)", "signs": "agree"}, "rates": {"about": "By transition-state theory, at kT/h over the highest in free energy of the top and the two sides, with no tunnelling, diffusion or count of equivalent paths. Where two fragments meet, a constant is per site, and is to be multiplied by both coverages. The adsorbate's atoms vibrate harmonically on a rigid slab, with imaginary modes and those under 50 cm⁻¹ raised to that, which understates the entropy of what is loosely bound. They leave out the layer's own vibrations and the entropy of its arrangements.", "°C": [200, 300, 400]}, "in_rev-vdW-DF2": {"apart": {"SiH4*": "H to 1 Ir", "F*": "F to 1 Si", "HF*": "no bond to the slab", "SiH3*": "Si to 2 Ir; H to 1 Ir"}, "along_the_path": {"before": {"eV_against_the_top_on_the_structures_mesh": -0.28, "parting_Si1–H4_Å": 1.81, "forming_H4–F6_Å": 2.45, "bonded": "Si to 1 Ir; H to 1 Ir; F to 2 Ir"}, "top": {"eV_against_the_top_on_the_structures_mesh": 0.0, "parting_Si1–H4_Å": 2.15, "forming_H4–F6_Å": 1.33, "bonded": "Si to 1 Ir; H to 1 Ir; F to 1 Ir"}, "after": {"eV_against_the_top_on_the_structures_mesh": -2.21, "parting_Si1–H4_Å": 4.93, "forming_H4–F6_Å": 0.94, "bonded": "Si to 2 Ir; H to 1 Ir"}}, "at_the_top": {"bonds_to_the_slab_Å": {"Si1–Ir(s)": [2.5], "H4–Ir(s)": [1.84], "F6–Ir(s)": [2.21]}, "own_bonds_Å": {"Si1–H2": 1.49, "Si1–H3": 1.5, "Si1–H5": 1.48}, "bader_charge_e": 0.09, "bader_charges_e": {"Si1": 2.32, "H2": -0.6, "H3": -0.64, "H4": 0.25, "H5": -0.62, "F6": -0.61}, "work_function_eV": {"the_layer_alone": 6.68, "with_it": 6.63}, "wavenumbers_cm-1": "921i 86 131 166 250 280 290 358 505 552 754 854 913 929 995 2116 2165 2247", "to_the_nearest_spectators_Å": ["H5–F(l) 2.23", "F6–F(l) 2.91", "Si1–F(l) 2.91"], "structure_Å": "Si1 0.00 0.00 1.66; H2 -1.07 0.36 2.64; H3 1.10 1.02 1.69; H4 -1.36 -1.29 0.60; H5 0.58 -1.30 2.05; F6 -1.95 -2.38 1.06; Ir(s) -1.09 0.09 -0.59; Ir(s) -2.73 -2.39 -1.01; F(l) 1.40 -3.32 1.59; F(l) -4.53 -3.62 1.59; F(l) -0.91 2.76 1.60"}}, "doubts": ["Some of these results are doubtful; see the notes after them."], "notes_on_the_results": {"doubts": ["In rev-vdW-DF2 1 of 3 starts of SiH4* didn't stay as they were. The lowest of those became SiH3* + H*, 0.12 eV below the given state, which may be short-lived.", "On PET-MAD 20 of 56 starts of SiH4* broke up, so it may split where it reaches the slab, as most of those starts put it in a ready hole in the layer. Its state is only the lowest that stayed whole.", "F*, with the layer, moves an atom of the slab by about 0.96 Å, so it doesn't simply lie on the face as that was cut.", "In rev-vdW-DF2 1 of 4 starts of F* didn't stay as they were. The lowest of those moved an atom of the surface by 1.8 Å, 0.23 eV below the given state, which may be short-lived."]}, "run_times": ["a search for a fragment's layers with the learned potential PET-MAD (120 atoms): 2,787 s on 16 vCPUs (AMD EPYC).", "anneals by molecular dynamics, and relaxations with a learned potential, and not DFT (104 atoms): 129 s on one shared H100.", "relaxations with a learned potential, and not DFT (104 atoms): 2 s on one shared H100.", "rev-vdW-DF2 relaxation of a slab in our DFT code, 2 runs (104 atoms): 80 to 118 s each on 16 vCPUs (AMD EPYC).", "rev-vdW-DF2 single point on a slab in our DFT code, with a search for lower electronic states, 4 runs (104 to 110 atoms): 55 to 395 s each on 16 vCPUs (AMD EPYC, Intel Xeon).", "a search for a fragment's poses with the learned potential PET-MAD (101 atoms): 160 s on 16 vCPUs (AMD EPYC).", "a search for a step's saddles with the learned potential PET-MAD, 2 runs (102 to 110 atoms): 2,752 to 3,212 s each on 16 vCPUs (AMD EPYC, Intel Xeon).", "a search for a fragment's poses among spectators with the learned potential PET-MAD (109 atoms): 566 s on 16 vCPUs (Intel Xeon).", "rev-vdW-DF2 search for a saddle and its ends in our DFT code, with the learned potential PET-MAD choosing the steps (110 atoms): 1,635 s on 16 vCPUs (AMD EPYC).", "r²SCAN+rVV10 single point on a slab in our DFT code, with a search for lower electronic states, 2 runs (104 to 110 atoms): 221 to 289 s each on 16 vCPUs (Intel Xeon).", "optB88-vdW single point on a slab in our DFT code, with a search for lower electronic states, 2 runs (104 to 110 atoms): 46 to 58 s each on 16 vCPUs (AMD EPYC).", "RPBE single point on a slab in our DFT code, with a search for lower electronic states, 2 runs (104 to 110 atoms): 67 to 82 s each on 16 vCPUs (Intel Xeon).", "rev-vdW-DF2 force constants of an adsorbate by finite differences in our DFT code (110 atoms): 904 s on 16 vCPUs (AMD EPYC)."]}